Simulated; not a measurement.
{"formula": "Tl9CeTe6", "space_group": "I4/m", "property": "phonon spectrum", "method": {"name": "harmonic phonons by finite displacements in r²SCAN+rVV10", "program": "The DFT code for the forces and phonopy 4.13 for the interpolation, with our own scripts for the force constants and sums", "known_error": "Our tests against measurement had no spectrum whose electrons changed their state."}, "notes": ["Wavevectors q are in the reciprocal axes of the conventional cell.", "The vibrations are calculated without spin–orbit coupling, which can shift them with such heavy atoms.", "The remaining notes are on the crystal's structure and ground state.", "r²SCAN leaves the 4f electron of trivalent Ce at the Fermi level, which can make an insulator a metal. A partly filled 4f shell has several states in r²SCAN, and a calculation can end in one that is up to 0.1 eV per atom above the lowest.", "Beside the open 4f shell of trivalent Ce, Eu or Yb, the gap in r²SCAN+rVV10 usually opens at the 4f levels, and was 4 to 8 times too narrow in our tests on five oxides.", "With spin–orbit coupling a gap in r²SCAN+rVV10 is usually too narrow, so it needn't be nearer the real one than the gap without.", "r²SCAN+rVV10 can choose the wrong magnetic order, or give one to a crystal that really has none."], "caution": "Some of these results are doubtful; see the notes after them.", "values": {"has_imaginary_modes": null, "highest_frequency_cm-1": null, "mean_frequency_cm-1": null, "zero_point_energy_meV_per_atom": null, "vibrational_entropy_J_per_K_mol_atoms": null, "isochoric_heat_capacity_J_per_K_mol_atoms": null}, "structure": {"cell": {"a": 8.924, "c": 13.222}, "sites": [["Tl", "2a", 0, 0, 0], ["Tl", "16i", 0.1367, 0.3428, 0.16], ["Ce", "2b", 0, 0, 0.5], ["Te", "4e", 0, 0, 0.2596], ["Te", "8h", 0.1711, 0.6531, 0]], "relaxed_in": "r²SCAN+rVV10", "starting_structure": "a calculated one from the Materials Project"}, "ground_state": {"method": "r²SCAN+rVV10", "program": "dft", "energy_above_hull_meV_per_atom": 0, "magnetic_order": "ferromagnetic", "kind_of_order_is_decided_in_this_method": false}, "notes_on_the_results": {"notes": ["The spectrum isn't settled, since shifts of the atoms by about 0.003 Å changed the energy or the moments by more than harmonic forces allow.", "So the following numbers, which the forces give all the same, don't count as values. They may be far off, and show neither that the crystal is stable nor that it would distort. They were found by frozen waves at 4 distinct wavevectors, interpolated by phonopy from a superlattice that is at least 17 Å across. The lowest mode is 9i cm⁻¹ at the zone-boundary point q = (0, 0, 1).", "At Γ the optical modes are at 21, 22, 24 (×2), 25 (×2), 27, 34, 36, 37, 38, 41 (×2), 42 (×2), 45 (×2), 45, 47 (×2), 50 (×2), 51, 60, 60, 62 (×2), 64 (×2), 66, 68, 77 (×2), 78, 83 (×2), 84, 87, 91, 97, 100, 109, 112 (×2) and 119 cm⁻¹. That is without the field of a longitudinal wave, with which the highest is 130 cm⁻¹. The whole spectrum's top is 131 cm⁻¹.", "On the zone's boundary, where a wave doubles the cell, the lowest mode at each point is 9i cm⁻¹ at q = (0, 0, 1), 13 cm⁻¹ at q = (1/2, 1/2, 0) and 19 cm⁻¹ at q = (1/2, 0, 1/2).", "With every imaginary mode taken as a real one of the same size, the sums over the zone give a mean frequency of 58 cm⁻¹, a zero-point energy of 10.8 meV per atom, and at 298 K an entropy of 60.2 and a heat capacity of 24.7 J/(K·mol of atoms).", "The remaining notes are on the crystal's structure and ground state.", "The magnetic order is undecided, since the lowest states are too close to rank with confidence. The spins lie 8.9 Å or more apart and hardly couple, so they would be paramagnetic at all but the lowest temperatures."]}, "run_times": {"this_property": ["r²SCAN+rVV10 single point, 43 runs (spin-polarised): from 11 min (16 atoms, 128 k-points) to 86 min (32 atoms, 64 k-points) on 16 vCPUs (AMD EPYC), summing to 37 h.", "r²SCAN+rVV10 single point, 22 runs (spin-polarised): from 18 min (16 atoms, 128 k-points) to 2.2 h (32 atoms, 64 k-points) on 32 vCPUs, summing to 18 h.", "r²SCAN+rVV10 single point, with its SCF unconverged, 27 runs (spin-polarised): from 31 min (16 atoms, 128 k-points) to 3.6 h (32 atoms, 64 k-points) on 16 vCPUs (AMD EPYC), summing to 42 h.", "PBEsol+U single point, 4 runs (16 atoms, 16 k-points, spin-polarised): from 46 s (light settings) to 3.8 min on 4 vCPUs (AMD EPYC), summing to 9.7 min.", "PBEsol+U single point (16 atoms, 128 k-points, spin-polarised): 36 s on 16 vCPUs (AMD EPYC).", "PBEsol+U search for the lowest filling of the orbitals, 2 runs (16 atoms, 2×2×2 k-mesh, spin-polarised, light settings): 31 s to 9.5 min each on 4 vCPUs (AMD EPYC).", "PBEsol+U relaxation, 2 runs (16 atoms, spin-polarised): 1.8 min (4×4×4 k-mesh, 7 steps) and 2.6 min (75 k-points, 2 steps) on 16 vCPUs (AMD EPYC).", "PBEsol+U relaxation, with its SCF unconverged (16 atoms, 75 k-points, spin-polarised): 81 s on 16 vCPUs (AMD EPYC).", "PBEsol+U single point with band energies, 3 runs (16 atoms, 75 k-points, spin-polarised): from 29 s (bands at 13 k-points) to 3.4 min (bands at 42 k-points) on 16 vCPUs (AMD EPYC), summing to 4.5 min.", "PBEsol+U single point with band energies (16 atoms, 75 k-points, bands at 5 k-points, spin-polarised): 75 s on 4 vCPUs (AMD EPYC).", "PBEsol+U DFPT permittivity and Born charges with their ground state, 2 runs (16 atoms, spin-polarised): 9.9 min (75 k-points, 144-point k-mesh for the field's response in a reduced basis) and 1.7 h (300 k-points) on 32 vCPUs.", "PBEsol+U DFPT permittivity and Born charges with their ground state, with its SCF unconverged (16 atoms, 300 k-points, spin-polarised): 8.2 min on 32 vCPUs (Intel Xeon).", "phonopy, phonon spectrum and thermal properties from given force constants (16 atoms): 3 s on 4 vCPUs (AMD EPYC).", "Together these used 1912 vCPU-hours."]}}